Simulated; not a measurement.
{"subject": "InP with As on 6.25% of the P sites (1.2×10²¹ cm⁻³)", "series": ["Dopants on 6.25% of the P sites of InP (1.2×10²¹ cm⁻³)", "As on P in InP"], "host": {"name": "InP", "space_group": "F-43m", "conventional_vectors_ang": {"a": [5.886, 0.0, 0.0], "b": [0.0, 5.886, 0.0], "c": [0.0, 0.0, 5.886]}, "about": "Its lattice was relaxed beforehand in our DFT code, with r²SCAN+rVV10.", "conduction_edge_at": "Γ", "valence_edge_at": "Γ"}, "cell": {"about": "One neutral dopant in a periodic cell with the undoped lattice, so the dopants form an ordered array, all of them substitutional, with no pairs, clusters or compensating defects. It doesn't show whether so much can be dissolved, or how much of it would be active in a real sample. In particular, one neutral dopant can't form a negative DX centre by taking another's electron.", "formula": "In16P15As", "nearest_dopants_apart_ang": 10.2, "vectors_ang": [[-5.886, 5.886, 5.886], [5.886, -5.886, 5.886], [5.886, 5.886, -5.886]]}, "structure": {"method": "r²SCAN in VASP 6.6.1 (our patched build), on a k-mesh of 3×3×3, through Γ, with our own optimiser. PBEsol first relaxed 6 starts with no symmetry in a cell of 64 atoms: the dopant on its site, with its neighbours moved out or in, with a bond broken in either of two ways, and shaken. r²SCAN then relaxed the lowest few there, each with the symmetry that it nearly had, and the best once more with no symmetry and a bond stretched. The lowest, and up to three others that might be lower at this concentration, were then relaxed in this cell. A form with less symmetry is taken only if it's lower by about 0.03 eV. In r²SCAN, a dopant whose valence differs from the replaced atom's began with a moment, and unless one is given lost it, or was lower without it. A hybrid's own relaxation, which wasn't run, might trap a carrier that this leaves free.", "site": "P site, beside 4 In", "point_group": "-43m", "keeps_the_site's_symmetry": true, "dopant's_move_ang": 0.0, "bonds_ang": ["In 2.609", "In 2.609", "In 2.609", "In 2.609"], "the_replaced_atom's_bonds_ang": ["In 2.549", "In 2.549", "In 2.549", "In 2.549"], "atoms_near_the_dopant_ang": ["As 0.000 0.000 0.000", "In -1.506 -1.506 -1.506", "In -1.506 1.506 1.506", "In 1.506 -1.506 1.506", "In 1.506 1.506 -1.506", "P 0.000 -2.954 2.954", "P 0.000 2.954 -2.954", "P -2.954 0.000 2.954", "P 2.954 2.954 0.000", "P 2.954 0.000 2.954", "P -2.954 2.954 0.000", "P 0.000 2.954 2.954", "P 0.000 -2.954 -2.954", "P 2.954 0.000 -2.954", "P 2.954 -2.954 0.000", "P -2.954 0.000 -2.954", "P -2.954 -2.954 0.000"]}, "lattice_strain": {"method": "r²SCAN in VASP 6.6.1 (our patched build): the doped cell's stress, less the undoped cell's and corrected for the plane waves' cutoff and the forces left on its atoms, over the host's stiffness. This is the strain that would free the cell, to first order, averaged over the dopant's orientations. It includes the free carriers' own effect. The bands below are at the undoped lattice, and the gap's further change is the undoped host's under this strain, in r²SCAN.", "known_error": "Against measured lattices, for 17 dopants in Si, Ge, diamond, GaAs, GaSb and two oxides, the median error in the strain over the dopants' density was 0.25 Å³, or 9%, with every sign right, which passed our check. In those oxides, Nb's in SrTiO₃ was 1% too large, and Sn's in In₂O₃ 37% too small. It has no layered host.", "mean_linear_strain_percent": 0.205, "linear_strain_over_the_dopants'_density_ang3": 1.67, "gap's_further_change_eV": -0.036}, "bands": {"method": "Each method is a self-consistent run in VASP 6.6.1 (our patched build) on the structure above, with a Gaussian smearing of 0.08 eV and no spin–orbit coupling. Our own script unfolds its orbitals by projecting them on the host's Bloch states. A doped cell's band edge is where most of the weight of the host's edge state has gone, so the dopant's own states may lie in the gap beyond it. Where the dopant splits degenerate states, an edge or valley is the mean of those that fold onto one k-point of the cell. Changes are from the same cell with no dopant, and an edge's own shift is against the mean potential at the cores of the host's atoms beyond the dopant's neighbours. A share on an atom is that of the weight within all the atoms' spheres. Carriers count as free where over half of their orbital (or 35%, if that gives a whole number of them) lies on the host's few states nearest the edge, or nearly all on its nearest dozen, and the edge itself holds some. Two filled orbitals that share one such state evenly count as one. The plane waves reach 330 eV, with the PAW files As_GW, In_d_GW and P_GW. The array folds host states near the conduction edge onto each other, and the dopant's self-consistent potential mixes them. The scattering potential is the root-mean-square matrix element between those that first become nearly level, about 0.81 eV from the edge and 1.07 Å⁻¹ apart, times the cell's volume. Where a second band is nearly level at the same wavevector, the mean includes the element with it too, which may be zero by symmetry. In the Born approximation the rate of scattering between them goes as its square. It isn't a mobility, and says nothing of scattering between other states. It's left out where the dopant mixes them strongly with further levels.", "known_error": "For 11 isovalent dopants in tetrahedral hosts and In₂O₃, HSE06's change of gap, with the lattice free, always had the measured sign, and a median error of 0.02 eV, or 18% (15 to 34% in the meta-GGAs). It missed our check on the differences between one host's dopants. In our tests on F in ZnO and Al in Si, a cutoff of 620 eV with finer grids moved the meta-GGAs' change of gap, Fermi level and mass by at most 1%. For Al in 54 atoms of Si, a finer k-mesh moved HSE06's by 3%, 1% and under 1%. The array's shape matters. For 147 dopants in two shapes of cell, scaled to one concentration, r²SCAN's change of gap differed by a median of 0.012 eV (28% of it), and for one in ten by over 0.04 eV, or more than its own size. ", "HSE06, a screened hybrid": {"k_mesh": "2×2×2, shifted off Γ", "spin": "It was run without spin.", "outcome": "It gives no free carriers.", "undoped_gap_eV": 1.389, "gap_change_eV": -0.032, "conduction_edge": {"shift_eV": 0.001, "weight_kept_percent": 100, "on_the_dopant_percent": 2.8}, "valence_edge": {"shift_eV": 0.034, "weight_kept_percent": 99, "on_the_dopant_percent": 5.9}, "gap_between_the_cell's_filled_and_empty_bands_at_the_k_points_run_eV": 1.356, "conduction_band_at_the_level_that_one_electron_for_each_dopant_would_reach": {"slope_over_the_undoped_band's": 1.01, "at_each_pair_of_k_points": [0.99, 1.01, 1.01, 1.01], "with_only_the_seven_nearest_put_down_to_the_array": 1.01, "with_the_array's_own_slowing": 1.01, "weight_kept_percent": 100, "on_the_dopant_percent": 2.3, "mostly_in_its_shell": "s", "on_the_replaced_atom_when_undoped_percent": 2.7}}, "r²SCAN, a meta-GGA": {"k_mesh": "6×6×6, shifted off Γ", "spin": "It was run without spin.", "outcome": "It gives no free carriers.", "gap_change_eV": -0.029, "conduction_edge": {"shift_eV": 0.001, "weight_kept_percent": 100, "on_the_dopant_percent": 2.5}, "valence_edge": {"shift_eV": 0.03, "weight_kept_percent": 99, "on_the_dopant_percent": 5.8}, "gap_between_the_cell's_filled_and_empty_bands_at_the_k_points_run_eV": 1.047, "conduction_band_at_the_level_that_one_electron_for_each_dopant_would_reach": {"slope_over_the_undoped_band's": 1.01, "at_each_pair_of_k_points": [0.99, 1.01, 1.01, 1.01], "with_only_the_seven_nearest_put_down_to_the_array": 1.01, "with_the_array's_own_slowing": 1.01, "weight_kept_percent": 99, "on_the_dopant_percent": 2.1, "mostly_in_its_shell": "s", "on_the_replaced_atom_when_undoped_percent": 2.6}}, "TASK, a meta-GGA made for band gaps": {"k_mesh": "6×6×6, shifted off Γ", "spin": "It was run without spin.", "outcome": "It gives no free carriers.", "gap_change_eV": -0.04, "conduction_edge": {"shift_eV": -0.006, "weight_kept_percent": 100, "on_the_dopant_percent": 2.8}, "valence_edge": {"shift_eV": 0.034, "weight_kept_percent": 99, "on_the_dopant_percent": 6.0}, "gap_between_the_cell's_filled_and_empty_bands_at_the_k_points_run_eV": 1.774, "conduction_band_at_the_level_that_one_electron_for_each_dopant_would_reach": {"slope_over_the_undoped_band's": 1.01, "at_each_pair_of_k_points": [1.0, 1.01, 1.01, 1.01], "with_only_the_seven_nearest_put_down_to_the_array": 1.01, "with_the_array's_own_slowing": 1.01, "weight_kept_percent": 99, "on_the_dopant_percent": 2.4, "mostly_in_its_shell": "s", "on_the_replaced_atom_when_undoped_percent": 2.9}, "scattering_potential_for_electrons_eV_ang3": 4.0}, "LAK, a meta-GGA made for gaps and bonding": {"k_mesh": "6×6×6, shifted off Γ", "spin": "It was run without spin.", "outcome": "It gives no free carriers.", "gap_change_eV": -0.032, "conduction_edge": {"shift_eV": 0.003, "weight_kept_percent": 100, "on_the_dopant_percent": 2.7}, "valence_edge": {"shift_eV": 0.035, "weight_kept_percent": 99, "on_the_dopant_percent": 6.0}, "gap_between_the_cell's_filled_and_empty_bands_at_the_k_points_run_eV": 1.566, "conduction_band_at_the_level_that_one_electron_for_each_dopant_would_reach": {"slope_over_the_undoped_band's": 1.01, "at_each_pair_of_k_points": [0.99, 1.01, 1.01, 1.01], "with_only_the_seven_nearest_put_down_to_the_array": 1.01, "with_the_array's_own_slowing": 1.01, "weight_kept_percent": 99, "on_the_dopant_percent": 2.2, "mostly_in_its_shell": "s", "on_the_replaced_atom_when_undoped_percent": 2.6}}, "agreement": "The methods agree on the number of free carriers. At the undoped lattice the gap narrows in HSE06, r²SCAN, TASK and LAK."}, "run_times": ["PBEsol relaxation of a doped cell in VASP, 6 runs (64 atoms): 184 to 590 s each on 8 vCPUs (AMD EPYC, Intel Xeon).", "r²SCAN relaxation of a doped cell in VASP (64 atoms): 498 s on 16 vCPUs (AMD EPYC).", "r²SCAN relaxation of a doped cell in VASP (64 atoms): 2,039 s on 32 vCPUs (AMD EPYC).", "r²SCAN relaxation of a doped cell in VASP (32 atoms): 430 s on 8 vCPUs (Intel Xeon).", "r²SCAN stress of the doped cell in VASP (32 atoms): 910 s on 16 vCPUs (AMD EPYC).", "r²SCAN stress of the undoped cell in VASP (32 atoms): 750 s on 16 vCPUs (AMD EPYC).", "r²SCAN bands of the doped cell in VASP (32 atoms): 669 s on 16 vCPUs (AMD EPYC).", "r²SCAN bands of the undoped cell in VASP (32 atoms): 580 s on 16 vCPUs (Intel Xeon).", "TASK bands of the doped cell in VASP (32 atoms): 664 s on 16 vCPUs (AMD EPYC).", "TASK bands of the undoped cell in VASP (32 atoms): 611 s on 16 vCPUs (AMD EPYC).", "LAK bands of the doped cell in VASP (32 atoms): 782 s on 16 vCPUs (AMD EPYC).", "LAK bands of the undoped cell in VASP (32 atoms): 669 s on 16 vCPUs (AMD EPYC).", "HSE06 bands of the doped cell in VASP (32 atoms): 1,583 s on 32 vCPUs (AMD EPYC).", "HSE06 bands of the undoped cell in VASP (32 atoms): 1,481 s on 32 vCPUs (AMD EPYC)."]}